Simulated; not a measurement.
{"material": "ZrO2 with N on 3.12% of the anion sites and compensating vacancies on 1.56% of the O sites, as a (111) film at +2% biaxial strain", "series": ["Fluorite oxides with 2 N on anion sites and 1 anion vacancy, in a cell of 32 formula units, as a (111) film at +2% strain: the host changes", "ZrO2 with 2 N on anion sites and 1 anion vacancy, in a cell of 32 formula units, as a (111) film: the strain changes"], "method": "Plane-wave PAW DFT in our DFT code, with static nuclei, in a neutral periodic cell of 32 formula units, Zr32O61N2. Structures were searched with the learned potential PET-MAD, which also proposed the steps, and relaxed on r²SCAN+rVV10's forces at the k-point (¼, ¼, ¼). Values in r²SCAN, PBEsol and LDA are each relaxed again in that functional, on its own lattice, and HSE06's are single points on the r²SCAN+rVV10 structures. Energies, gaps and charges are taken on four k-points that include Γ, after a search for lower electronic states, which also tries spin in the main method, and in the others if the gap is narrow. A gap is between the last filled and the first empty level there, a defect's included. The smooth cutoff is centred at 570 eV, or 510 eV in HSE06. The film is a bulk cell with no surfaces, whose plane is held at this strain from the same composition's stress-free polar phase (positive is tensile). It can stretch and shear out of that plane. The polar phase's long axis is a, its polar and spacer layers alternate along b, and its polar axis is c. Space groups are those of the pure oxides. The starting state was tested for a plateau by relaxing its atoms further, towards 0.001 eV/Å, and then its cell if they moved, and any fall of over 0.5 meV per formula unit was kept. The reversed states and any minimum on a route weren't tested so. Coordinations are Hoppe's effective ones, with their weighted bond lengths. The dopants' and vacancies' sites aren't searched again in the reversed state, so it can differ in energy. Uniform reversal is a climbing elastic band on which the rows of anions along c are held in step, as is the ions' net shift along a and b. The atoms are otherwise free. A barrier is its top over the starting state. That top wasn't tested for a second unstable direction, so a lower way may lie beside it. The polarisation is half the charge that a reversal moves along c, by Berry phases. Those phases, and the images' and the reversed state's energies, are at (¼, ¼, ¼). The steepest slope is the field along c at which the band's own path would run downhill throughout. Nothing is relaxed in a field, so it only estimates the intrinsic coercive field. Real films switch by nuclei and moving walls, at lower fields. The free path holds no atoms, and its barrier depends on the cell's size. It was searched with PET-MAD, on which its way between the saddles rests. The other methods have only the saddle that is highest in the main one.", "known_errors": ["The checks against measurements give mean differences, for r²SCAN+rVV10 unless another method is named. Our marks were set beforehand. A value's is in brackets, and changes between compositions or stresses have to be within 50% of their size, with 80% going the right way.", "The polarisation by the tetragonal route, against spontaneous ones inferred from Y-doped HfO2 films: 12% off on 3 values (mark 20%). This met our marks.", "That polarisation, against √3 times the remanent one of (111) HfO2 films with Ce, Y or Zr: 2.1 times as large on 5 values (mark 20%); the changes are 46% off; 2 of 2 go the right way. This missed our marks. A remanent value counts only the part of a film that is polar and switches.", "The steepest slope of a uniform reversal's energy against its polarisation, on the route where it's least, against the coercive fields along c of (111) HfO2 films with Ce, Y or Zr: 7.7 times as large on 5 values (mark 50%). This missed our marks. Films switch by nuclei and moving walls.", "Barriers have no measured values. Other dopants weren't checked, nor the effects of vacancies or strain.", "VASP's r²SCAN+rVV10 differs by 4% on 22 barriers (of 74 meV per formula unit on average).", "In undoped crystals, on 24 barriers (of 106 meV per formula unit on average), the differences from the RPA are 5% for r²SCAN+rVV10, 7% for r²SCAN, 5% for PBEsol, 9% for LDA and 12% for HSE06.", "The free path is searched twice, the second time harder, and the lower sound one is kept. ", "Our DFT code warns that the Berry phases' mesh is coarse, but 2×2×4 k-points changed 15 polarisations by 0.3% at most.", "Another quasi-random arrangement of the dopants changed 48 uniform barriers by 11% on average, and 37 meV per formula unit at most."], "doubts": ["Some of these results are doubtful; see the notes after them."], "starting_state": {"r²SCAN+rVV10": {"a_b_c_A": [5.311, 5.11, 5.126], "angles_deg": [91.5, 91.5, 91.3], "volume_per_cation_site_A3": 34.75, "by_element": {"Zr": {"coordination": 6.5, "bond_A": 2.155, "bader_charge_e": 2.67}, "O": {"coordination": 3.3, "bond_A": 2.155, "bader_charge_e": -1.35}, "N": {"coordination": 3.7, "bond_A": 2.151, "bader_charge_e": -1.69}}, "mean_anion_shifts_from_fluorite_A": {"tetragonal_along_a": 0.351, "polar_along_c": 0.251, "antipolar_along_c": 0.245}, "mean_stress_in_the_plane_GPa": 6.2}, "gap_eV": {"r²SCAN+rVV10": 3.64, "HSE06": 4.58}}, "uniform_reversal": {"by the tetragonal structure": {"motion": "The threefold oxygens go back through their fluorite sites, and the same layers end polar.", "barrier_meV_per_formula_unit": {"r²SCAN+rVV10": 22.1, "r²SCAN": 22.5, "PBEsol": 23.4, "HSE06": 21.9}, "polarisation_uC_per_cm2": {"r²SCAN+rVV10": 43.2, "r²SCAN": 41.1, "PBEsol": 44.3, "LDA": 46.1}, "steepest_slope_as_a_field_there_and_back_MV_per_cm": {"r²SCAN+rVV10": [6.7, 4.4], "r²SCAN": [6.7, 4.4], "PBEsol": [7.1, 5.1], "LDA": [6.5, 4.9]}, "reversed_state's_energy_meV_per_formula_unit": {"r²SCAN+rVV10": 6.8, "r²SCAN": 5.7, "PBEsol": 5.8, "LDA": 6.6}, "r²SCAN+rVV10": {"tetragonal_minimum": "a distorted one, in which only 64% of the Hf and Zr that could have eight bonds keep them", "polarisation_normal_to_the_film_uC_per_cm2": 24.5, "anions'_mean_travel_against_the_cations_A": 0.481, "effective_charge_of_an_anion_over_that_travel_e": -1.98, "images": {"charge_switched_uC_per_cm2": [0.0, 6.7, 14.5, 24.0, 32.1, 40.6, 45.4, 51.3, 58.3, 66.1, 73.7, 80.4, 86.3], "energy_meV_per_formula_unit": [0.0, 5.4, 16.3, 21.9, 18.4, 11.2, 7.9, 10.6, 16.2, 19.1, 16.2, 10.1, 6.8], "largest_force_left_eV_per_A": 0.06}}, "top": {"r²SCAN+rVV10": {"a_b_c_A": [5.272, 5.123, 5.119], "angles_deg": [91.4, 92.1, 91.6], "volume_per_cation_site_A3": 34.51, "by_element": {"Zr": {"coordination": 6.2, "bond_A": 2.143, "bader_charge_e": 2.68}, "O": {"coordination": 3.2, "bond_A": 2.143, "bader_charge_e": -1.35}, "N": {"coordination": 3.7, "bond_A": 2.152, "bader_charge_e": -1.7}}, "mean_anion_shifts_from_fluorite_A": {"tetragonal_along_a": 0.307, "polar_along_c": 0.11, "antipolar_along_c": 0.095}, "mean_stress_in_the_plane_GPa": 4.1}, "gap_eV": {"r²SCAN+rVV10": 3.82, "HSE06": 4.79}}}, "with the layers changing roles": {"motion": "The spacer layers turn polar as the polar ones turn into spacers. Halfway is the Pbcn structure, or the tetragonal one where the antipolar shift vanishes.", "barrier_meV_per_formula_unit": {"r²SCAN+rVV10": 36.3, "r²SCAN": 34.5, "PBEsol": 37.6, "LDA": 38.2, "HSE06": 34.9}, "polarisation_uC_per_cm2": {"r²SCAN+rVV10": 45.0, "r²SCAN": 42.6, "PBEsol": 46.0, "LDA": 48.0}, "steepest_slope_as_a_field_there_and_back_MV_per_cm": {"r²SCAN+rVV10": [6.7, 3.8], "r²SCAN": [6.5, 3.7], "PBEsol": [6.8, 3.7], "LDA": [8.4, 4.7]}, "reversed_state's_energy_meV_per_formula_unit": {"r²SCAN+rVV10": 26.1, "r²SCAN": 25.2, "PBEsol": 27.7, "LDA": 29.6}, "antipolar_shift_near_halfway_A": {"r²SCAN+rVV10": 0.01, "r²SCAN": 0.0, "PBEsol": -0.01, "LDA": 0.0}, "r²SCAN+rVV10": {"polarisation_normal_to_the_film_uC_per_cm2": 25.6, "anions'_mean_travel_against_the_cations_A": 0.498, "effective_charge_of_an_anion_over_that_travel_e": -1.99, "images": {"charge_switched_uC_per_cm2": [0.0, 5.2, 10.1, 15.9, 22.0, 29.1, 36.8, 46.1, 53.4, 60.1, 66.7, 73.0, 78.7, 84.5, 90.0], "energy_meV_per_formula_unit": [0.0, 3.3, 10.2, 17.5, 21.1, 19.6, 14.9, 12.2, 18.3, 27.8, 34.7, 36.1, 33.3, 28.6, 26.1], "largest_force_left_eV_per_A": 0.07}}, "top": {"r²SCAN+rVV10": {"a_b_c_A": [5.299, 5.109, 5.126], "angles_deg": [91.5, 91.7, 91.4], "volume_per_cation_site_A3": 34.65, "by_element": {"Zr": {"coordination": 6.2, "bond_A": 2.139, "bader_charge_e": 2.67}, "O": {"coordination": 3.2, "bond_A": 2.143, "bader_charge_e": -1.35}, "N": {"coordination": 3.0, "bond_A": 2.083, "bader_charge_e": -1.68}}, "mean_anion_shifts_from_fluorite_A": {"tetragonal_along_a": 0.328, "polar_along_c": -0.149, "antipolar_along_c": 0.136}, "mean_stress_in_the_plane_GPa": 4.0}, "gap_eV": {"r²SCAN+rVV10": 3.42, "HSE06": 4.32}}}, "across the cation planes": {"motion": "The threefold oxygens go on through a plane of cations, by the Pbcm structure. That moves charge the opposite way to the other two routes.", "barrier_meV_per_formula_unit": {"r²SCAN+rVV10": 159.7, "r²SCAN": 169.0, "PBEsol": 159.3, "LDA": 161.9, "HSE06": 187.6}, "polarisation_uC_per_cm2": {"r²SCAN+rVV10": 70.1, "r²SCAN": 71.6, "PBEsol": 69.6, "LDA": 69.3}, "steepest_slope_as_a_field_there_and_back_MV_per_cm": {"r²SCAN+rVV10": [15.6, 14.5], "r²SCAN": [16.1, 14.9], "PBEsol": [15.9, 15.0], "LDA": [16.9, 16.6]}, "reversed_state's_energy_meV_per_formula_unit": {"r²SCAN+rVV10": 17.4, "r²SCAN": 16.5, "PBEsol": 15.5, "LDA": 16.7}, "r²SCAN+rVV10": {"polarisation_normal_to_the_film_uC_per_cm2": 39.8, "anions'_mean_travel_against_the_cations_A": 0.763, "effective_charge_of_an_anion_over_that_travel_e": -2.02, "images": {"charge_switched_uC_per_cm2": [0.0, 8.5, 19.8, 34.4, 51.5, 70.8, 89.6, 106.1, 120.2, 131.4, 140.1], "energy_meV_per_formula_unit": [0.0, 8.8, 39.0, 87.6, 137.2, 159.2, 139.6, 96.2, 52.4, 25.2, 17.4], "largest_force_left_eV_per_A": 0.06}}, "top": {"r²SCAN+rVV10": {"a_b_c_A": [5.351, 5.047, 5.081], "angles_deg": [92.8, 91.6, 91.5], "volume_per_cation_site_A3": 34.24, "by_element": {"Zr": {"coordination": 5.9, "bond_A": 2.136, "bader_charge_e": 2.66}, "O": {"coordination": 3.0, "bond_A": 2.124, "bader_charge_e": -1.34}, "N": {"coordination": 3.9, "bond_A": 2.135, "bader_charge_e": -1.67}}, "mean_anion_shifts_from_fluorite_A": {"tetragonal_along_a": 0.351, "polar_along_c": 0.631, "antipolar_along_c": 0.631}, "mean_stress_in_the_plane_GPa": 7.3}, "gap_eV": {"r²SCAN+rVV10": 3.2, "HSE06": 4.18}}}}, "easiest_uniform_route": {"r²SCAN+rVV10": "by the tetragonal structure", "r²SCAN": "by the tetragonal structure", "PBEsol": "by the tetragonal structure", "HSE06": "by the tetragonal structure"}, "lowest_free_path_found": {"search": "PET-MAD relaxed 14 paths, towards 3 reversed states. The one that was kept, by its r²SCAN+rVV10 top, began as the route by the tetragonal structure, taken as a moving front. It has 2 high summits in PET-MAD, of which r²SCAN+rVV10 refined 1.", "barrier_meV_per_formula_unit": {"r²SCAN+rVV10": 17.4, "r²SCAN": 17.6, "PBEsol": 17.9, "LDA": 14.3, "HSE06": 17.8}, "note": "Its rows of oxygen are in step at its top, as at a saddle of uniform reversal, though a single atom can lead the motion there. That top is lower than the bands above found.", "r²SCAN+rVV10": {"barrier_eV_per_cell": 0.56, "rows_of_oxygen_at_the_top": {"under a fifth of the way": 0, "on their way": 8, "over four fifths of the way": 0}}, "top": {"r²SCAN+rVV10": {"a_b_c_A": [5.268, 5.117, 5.114], "angles_deg": [91.6, 92.2, 91.7], "volume_per_cation_site_A3": 34.42, "by_element": {"Zr": {"coordination": 6.3, "bond_A": 2.143, "bader_charge_e": 2.68}, "O": {"coordination": 3.2, "bond_A": 2.145, "bader_charge_e": -1.35}, "N": {"coordination": 3.7, "bond_A": 2.148, "bader_charge_e": -1.7}}, "mean_anion_shifts_from_fluorite_A": {"tetragonal_along_a": 0.305, "polar_along_c": 0.119, "antipolar_along_c": 0.089}, "mean_stress_in_the_plane_GPa": 3.6}, "gap_eV": {"r²SCAN+rVV10": 3.82, "HSE06": 4.78}}}, "changes": {"from": "ZrO2 with N on 3.12% of the anion sites and compensating vacancies on 1.56% of the O sites, as a (111) film at 0% biaxial strain", "the barrier to uniform reversal by the tetragonal structure, in meV per formula unit": {"r²SCAN+rVV10": -10.7, "r²SCAN": -10.4, "HSE06": -10.3, "methods_agree_on_the_sign": "yes"}, "the barrier to uniform reversal with the layers changing roles, in meV per formula unit": {"r²SCAN+rVV10": -14.0, "r²SCAN": -14.2, "PBEsol": -13.3, "LDA": -12.6, "HSE06": -14.4, "methods_agree_on_the_sign": "yes"}, "the barrier to uniform reversal across the cation planes, in meV per formula unit": {"r²SCAN+rVV10": 12.3, "r²SCAN": 11.7, "PBEsol": 10.6, "LDA": 12.0, "HSE06": 11.3, "methods_agree_on_the_sign": "yes"}, "the barrier on the lowest free path found, in meV per formula unit": {"r²SCAN+rVV10": -12.8, "r²SCAN": -13.6, "PBEsol": -12.6, "LDA": -10.6, "HSE06": -13.9, "methods_agree_on_the_sign": "yes"}, "the polarisation that reverses by the tetragonal structure, in μC/cm²": {"r²SCAN+rVV10": -5.7, "r²SCAN": -6.2, "PBEsol": -5.5, "LDA": -5.2, "methods_agree_on_the_sign": "yes"}, "the polarisation that reverses across the cation planes, in μC/cm²": {"r²SCAN+rVV10": 3.6, "r²SCAN": 4.0, "PBEsol": 3.4, "LDA": 2.8, "methods_agree_on_the_sign": "yes"}}, "r²SCAN+rVV10_structure_at_the_top_by_the_tetragonal_structure": {"cell_A": [[10.542, -0.089, -0.174], [-0.201, 10.243, -0.174], [-0.201, -0.089, 10.235]], "fractional_positions": {"Zr": "0.0093 0.0110 0.0121; 0.0150 0.0197 0.5291; 0.9982 0.2547 0.2665; 0.9990 0.2535 0.7617; 0.0103 0.5050 0.0046; 0.9998 0.5180 0.5103; 0.0031 0.7326 0.2543; 0.9930 0.7521 0.7679; 0.2332 0.9915 0.2604; 0.2404 0.9990 0.7540; 0.2591 0.2416 0.0028; 0.2567 0.2353 0.5010; 0.2425 0.4919 0.2591; 0.2396 0.4987 0.7512; 0.2586 0.7453 0.0024; 0.2580 0.7399 0.5023; 0.5082 0.0077 0.0049; 0.5079 0.0044 0.5068; 0.4960 0.2503 0.2559; 0.4927 0.2484 0.7601; 0.5072 0.5038 0.0107; 0.5037 0.4999 0.5089; 0.4952 0.7487 0.2582; 0.4922 0.7462 0.7607; 0.7394 0.0045 0.2553; 0.7429 0.0027 0.7567; 0.7598 0.2470 0.0092; 0.7575 0.2425 0.5074; 0.7472 0.5084 0.2659; 0.7416 0.4978 0.7624; 0.7562 0.7467 0.0122; 0.7446 0.7386 0.5161", "O": "0.1552 0.1289 0.1363; 0.1048 0.1224 0.3810; 0.1044 0.1342 0.8904; 0.0854 0.3858 0.1495; 0.1578 0.3725 0.3937; 0.0771 0.3994 0.6570; 0.1615 0.3860 0.8994; 0.1504 0.6318 0.1361; 0.1122 0.6176 0.3809; 0.1464 0.6361 0.6319; 0.1040 0.6319 0.8838; 0.0826 0.8857 0.1522; 0.1358 0.8726 0.4018; 0.0853 0.8863 0.6592; 0.1607 0.8872 0.9040; 0.4030 0.1248 0.1250; 0.3560 0.1121 0.3789; 0.4003 0.1196 0.6282; 0.3565 0.1180 0.8794; 0.3397 0.3656 0.1473; 0.4085 0.3618 0.3961; 0.3341 0.3646 0.6463; 0.4101 0.3625 0.9002; 0.4006 0.6234 0.1278; 0.3561 0.6163 0.3796; 0.3948 0.6199 0.6285; 0.3531 0.6190 0.8785; 0.3357 0.8644 0.1515; 0.4053 0.8617 0.3989; 0.3367 0.8639 0.6470; 0.4108 0.8622 0.9005; 0.6498 0.1346 0.1326; 0.6051 0.1313 0.3818; 0.6485 0.1289 0.6325; 0.6054 0.1314 0.8807; 0.5868 0.3935 0.1576; 0.6637 0.3890 0.4094; 0.5822 0.3876 0.6564; 0.6612 0.3871 0.9083; 0.6515 0.6359 0.1416; 0.6001 0.6293 0.3880; 0.6431 0.6280 0.6421; 0.6025 0.6338 0.8904; 0.5852 0.8912 0.1534; 0.6680 0.8867 0.4054; 0.5869 0.8850 0.6539; 0.6651 0.8888 0.9068; 0.9006 0.1145 0.1445; 0.8573 0.1014 0.3982; 0.8929 0.1215 0.6464; 0.8549 0.1138 0.8945; 0.8349 0.3568 0.1664; 0.9108 0.3600 0.4119; 0.8308 0.3588 0.6604; 0.9092 0.3614 0.9081; 0.8994 0.6079 0.1336; 0.8924 0.6167 0.6474; 0.8525 0.6184 0.8919; 0.8385 0.8529 0.1806; 0.8432 0.8704 0.6426; 0.9102 0.8604 0.9121", "N": "0.1442 0.1351 0.6359; 0.8646 0.6458 0.3901"}}, "notes_on_the_results": {"doubts": ["The free path reaches the same state as the route by the tetragonal structure over a lower top whose rows are also in step, so that band's barrier may be only an upper bound. The rest of the free path needn't be uniform, though."]}, "run_times": ["tighter r²SCAN+rVV10 relaxations of the phases in our DFT code, 6 runs (95 atoms): 45 to 92 s each on 8 vCPUs (AMD EPYC 9755, Intel Xeon).", "one route's r²SCAN+rVV10 relaxations and elastic bands in our DFT code, with starts and steps from PET-MAD, 4 runs (95 atoms): 598 to 1,312 s each on 8 vCPUs (AMD EPYC 9755).", "a search for paths with PET-MAD, and its r²SCAN+rVV10 saddles in our DFT code, 2 runs (95 atoms): 748 to 1,343 s each on 16 vCPUs (Intel Xeon 6975P-C).", "r²SCAN+rVV10 single points in our DFT code, with a search for lower electronic states and Bader charges (95 atoms): 1,521 s on 8 vCPUs (AMD EPYC 9755).", "the phases, bands and saddle relaxed again in r²SCAN, in our DFT code, with steps from PET-MAD (95 atoms): 1,681 s on 8 vCPUs (AMD EPYC 9755).", "tighter r²SCAN relaxations of the phases in our DFT code (95 atoms): 237 s on 8 vCPUs (AMD EPYC 9755).", "r²SCAN single points in our DFT code, with a search for lower electronic states (95 atoms): 1,013 s on 8 vCPUs (AMD EPYC 9755).", "the phases, bands and saddle relaxed again in PBEsol, in our DFT code, with steps from PET-MAD (95 atoms): 1,323 s on 8 vCPUs (AMD EPYC 9755).", "tighter PBEsol relaxations of the phases in our DFT code (95 atoms): 177 s on 8 vCPUs (AMD EPYC 9755).", "PBEsol single points in our DFT code, with a search for lower electronic states (95 atoms): 166 s on 8 vCPUs (AMD EPYC 9755).", "the phases, bands and saddle relaxed again in LDA, in our DFT code, with steps from PET-MAD (95 atoms): 1,444 s on 8 vCPUs (AMD EPYC 9755).", "tighter LDA relaxations of the phases in our DFT code (95 atoms): 237 s on 8 vCPUs (AMD EPYC 9755).", "LDA single points in our DFT code, with a search for lower electronic states (95 atoms): 321 s on 8 vCPUs (AMD EPYC 9755).", "HSE06 single points in our DFT code, with a search for lower electronic states (95 atoms): 63 s on one H100.", "r²SCAN+rVV10 single points in our DFT code, with a search for lower electronic states and Berry phases (95 atoms): 2,602 s on 8 vCPUs (AMD EPYC 9755).", "r²SCAN single points in our DFT code, with a search for lower electronic states and Berry phases (95 atoms): 2,337 s on 8 vCPUs (AMD EPYC 9755).", "PBEsol single points in our DFT code, with a search for lower electronic states and Berry phases (95 atoms): 617 s on 8 vCPUs (AMD EPYC 9755).", "LDA single points in our DFT code, with a search for lower electronic states and Berry phases (95 atoms): 594 s on 8 vCPUs (AMD EPYC 9755)."]}